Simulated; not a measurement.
{"formula": "ZnGeP", "space_group": "C2/m", "property": "effective masses", "method": {"name": "r²SCAN without spin–orbit coupling or phonons, as the bare bands' conductivity masses, averaged over each edge's carriers at 300 K", "program": "The DFT code and BoltzTraP2 26.3.1", "known_error": "Our tests don't cover masses that fail their checks, or that are from a gap under 0.1 eV."}, "notes": ["Carrier masses, by BoltzTraP2 on the DFT code's bands in r²SCAN without spin–orbit coupling, whose gap is 0.08 eV. They are averaged over the carriers in all of a band edge's valleys at 300 K, with one relaxation time. Below, k is in the reciprocal axes of the conventional cell. The figures in these notes are only a guide, and aren't given as values."], "caution": "Some of these results are doubtful; see the notes after them.", "structure": {"cell": {"a": 11.134, "b": 4.021, "c": 6.111, "beta": 121.22}, "sites": [["Zn", "4i", 0.0619, 0, 0.3746], ["Ge", "4i", 0.2219, 0, 0.8625], ["P", "4i", 0.4134, 0, 0.7978]], "relaxed_in": "r²SCAN", "starting_structure": "a calculated one from the Alexandria database"}, "values": {"electron_mass_mₑ": null, "hole_mass_mₑ": null}, "ground_state": {"method": "r²SCAN", "program": "dft", "energy_above_hull_meV_per_atom": 72, "magnetic_order": "none"}, "notes_on_the_results": {"notes": ["Electrons, whose edge lies at the zone-boundary point k = (0, 0, 0.5): 0.072 mₑ at 8° from the normal to the ab plane, 0.13 along b and 0.61 at 8° from a, with a harmonic mean of 0.13. Their density-of-states mass, with all bands and valleys, is 0.16 mₑ. At the edge's own wavevector, the next band lies 1.81 eV higher. Among the states within 0.1 eV of the edge, that vertical distance falls to about 1.69 eV.", "Holes, whose edge lies at a point near k = (0.61, 0, 0.02): 0.091 mₑ along b, 0.60 along c and 2.94 normal to the bc plane, with a harmonic mean of 0.23. Their density-of-states mass, with all bands and valleys, is 0.82 mₑ. At the edge's own wavevector, the next band lies 0.68 eV lower. Among the states within 0.1 eV of the edge, that vertical distance falls to about 0.13 eV.", "With a gap under 0.1 eV the masses are unsure, since a slight error in the levels could close it, or change a light mass greatly.", "The remaining notes are on the crystal's structure and ground state.", "In r²SCAN, a gap as narrow as this crystal's is often half the real one, or less."]}, "run_times": {"this_property": ["r²SCAN single point with band energies, 2 runs (6 atoms, 384 k-points): 12 s (bands at 1 k-point) and 19 s (bands at 138 k-points) on 4 vCPUs (AMD EPYC).", "r²SCAN single point with band energies, 4 runs (6 atoms, 384 k-points): from 7 s (bands at 320 k-points) to 9 s (bands at 284 k-points) on 16 vCPUs (AMD EPYC), summing to 31 s.", "BoltzTraP2, band interpolation and Boltzmann transport (6 atoms, 3 bands, 639 irreducible k-points): 10 s on 4 vCPUs (AMD EPYC).", "Together these used 11 vCPU-minutes."]}}